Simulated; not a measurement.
{"formula": "C6H6ClCuNO3", "space_group": "P-1", "property": "refractive index and optical absorption", "method": {"name": "r²SCAN+rVV10 by independent particles, moved to HSE06's gap, without excitons, local fields, phonons or spin–orbit coupling", "program": "dft", "known_error": "We have no test on magnets, and in our tests on 54 other crystals with direct gaps over 1.2 eV, it missed the refractive index measured below the gap by 3% on average."}, "notes": ["The onsets share the error of HSE06's gap. In our tests on nine magnetic oxides of copper, HSE06's gap was always wider than the measured one, by 1.4 eV on average.", "Coordinates of k are in the reciprocal axes of the conventional cell.", "The remaining notes are on the crystal's structure and ground state.", "r²SCAN binds monovalent Cu in oxides too weakly against divalent Cu and the metal, by about 0.1 eV for each Cu atom in our test against measurement. So it makes Cu₂O unstable against CuO and Cu, though the real one is stable. r²SCAN binds monovalent Cu in halides too weakly against divalent Cu and the metal, by 0.3 to 0.5 eV for each Cu atom in our tests against measurement. So it makes the real CuCl, CuBr and CuI unstable, and halides with less Cu too stable.", "Without a U, the gap in r²SCAN+rVV10 of a compound with moments on an open d shell can be several times too narrow.", "r²SCAN+rVV10 can choose the wrong magnetic order, or give one to a crystal that really has none."], "caution": "Some of these results are doubtful; see the notes after them.", "values": {"refractive_index_at_long_wavelengths": 1.76, "electronic_permittivity": 3.1, "refractive_index_at_589_nm": 1.8, "refractive_index_at_589_nm_by_polarisation": {"at 16° from a": 1.61, "at 58° from b": 1.87, "at 29° from c": 1.9}, "birefringence_at_long_wavelengths": 0.265, "birefringence_at_589_nm": 0.284, "abbe_number": 28, "onset_of_direct_absorption_at_1_per_μm_eV": 3.4, "onset_above_band_gap_eV": 0.14, "onset_of_direct_absorption_at_10_per_μm_eV": 4.68, "direct_absorption_at_589_nm_per_μm": 0, "efficiency_of_an_ideal_solar_cell_0.5_μm_thick_by_direct_absorption_percent": 1.7}, "structure": {"cell": {"a": 7.304, "b": 9.684, "c": 11.587, "alpha": 110.93, "beta": 103.81, "gamma": 97.27}, "sites": [["N", "2i", 0.2682, 0.3885, 0.1144], ["N", "2i", 0.228, 0.6071, 0.8782], ["H", "2i", 0.2192, 0.1636, 0.7016], ["H", "2i", 0.1877, 0.174, 0.5663], ["H", "2i", 0.1847, 0.1787, 0.9614], ["H", "2i", 0.1618, 0.0339, 0.1012], ["H", "2i", 0.1524, 0.521, 0.5611], ["H", "2i", 0.1447, 0.4038, 0.7183], ["H", "2i", 0.3356, 0.9571, 0.8825], ["H", "2i", 0.3533, 0.5894, 0.277], ["H", "2i", 0.3414, 0.4623, 0.4295], ["H", "2i", 0.3088, 0.8197, 0.0276], ["H", "2i", 0.522, 0.0659, 0.6346], ["H", "2i", 0.5097, 0.1688, 0.5538], ["Cu", "2i", 0.1456, 0.8784, 0.3957], ["Cu", "2i", 0.2495, 0.4989, 0.9971], ["C", "2i", 0.2181, 0.236, 0.0655], ["C", "2i", 0.2049, 0.1569, 0.1428], ["C", "2i", 0.2725, 0.8285, 0.6232], ["C", "2i", 0.1886, 0.5922, 0.6634], ["C", "2i", 0.1839, 0.5256, 0.7505], ["C", "2i", 0.2464, 0.7494, 0.7103], ["C", "2i", 0.2471, 0.2379, 0.276], ["C", "2i", 0.2332, 0.1573, 0.3636], ["C", "2i", 0.2896, 0.8342, 0.8432], ["C", "2i", 0.3125, 0.467, 0.2426], ["C", "2i", 0.3047, 0.3955, 0.3263], ["C", "2i", 0.2761, 0.7594, 0.9237], ["O", "2i", 0.1265, 0.1245, 0.6144], ["O", "2i", 0.1539, 0.7686, 0.5081], ["O", "2i", 0.4076, 0.9435, 0.6709], ["O", "2i", 0.1404, 1.0198, 0.3091], ["O", "2i", 0.3131, 0.2314, 0.4838], ["O", "2i", 0.4, 0.8584, 0.3851], ["Cl", "2i", 0.0446, 0.6715, 0.1364], ["Cl", "2i", 0.4535, 0.3247, 0.8692]], "relaxed_in": "r²SCAN+rVV10", "starting_structure": "a measured one from the Crystallography Open Database"}, "ground_state": {"method": "r²SCAN+rVV10", "program": "dft", "energy_above_hull_meV_per_atom": 192, "magnetic_order": "antiferromagnetic"}, "notes_on_the_results": {"notes": ["Every transition is moved up by 2.10 eV, which makes the least direct gap 3.27 eV, as in HSE06. That is also its band gap.", "The transition across r²SCAN+rVV10's least direct gap, at the zone-boundary point k = (0, 0.5, 0), is forbidden or nearly so: its Kane energy 2|p|²/m is under 0.01 eV. The first transition at that point whose mean Kane energy is 1 eV or more lies 3.01 eV higher.", "Some polarisation reaches 1 per μm at 3.27 eV, and at 4.48 eV all of them do, a spread of 1.21 eV. The first polarisation lies at 45° from c and the last at 46° from a, 78° apart. In between, the strongest absorption falls back to 0.00 per μm, at 4.09 eV.", "Up to 10 eV, the mean ε₂, smoothed by 0.1 eV, has peaks of 0.22 at 3.6 eV, 3.8 at 6.8 eV and 3.3 at 7.8 eV.", "The shift exceeds the gap that it corrects, so the strength of the absorption near the edge is uncertain. Where that absorption is strong, the index is uncertain too, even at long wavelengths. In a magnet one shift for all transitions is crude, and those within an ion's own shell, which colour many such crystals, are missing. Local fields, which are strong in a molecule or a molecular ion, would lower the index most along its bonds, and can halve the birefringence, though they hardly changed a carbonate's.", "The remaining notes are on the crystal's structure and ground state.", "The crystal's relaxation moved far from the starting structure.", "Its volume ends 8% smaller and its cell's b ends 8% shorter than in the measured structure from which it began."]}, "run_times": {"this_property": ["HSE06 single point with band energies (72 atoms, 12 k-points, bands at 6 k-points, spin-polarised): 21 min on 32 vCPUs (AMD EPYC).", "r²SCAN+rVV10 single point with independent-particle optics (72 atoms, 60 k-points, 332 bands, k·p interpolation between the k-points, spin-polarised): 5.4 min on 16 vCPUs (AMD EPYC).", "r²SCAN+rVV10 single point with independent-particle optics (72 atoms, 60 k-points, 1 k-point for the optics, 86 empty bands, spin-polarised): 7.2 min on 16 vCPUs (AMD EPYC).", "Together these used 14 vCPU-hours."]}}